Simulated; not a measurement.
{"formula": "Ba2CoSi2O7", "space_group": "C2/c", "property": "magnetic ground state among collinear orders", "method": {"name": "r²SCAN+U (U = 2.3 eV on Co)", "program": "dft", "known_error": "On oxides and halides with a U in our tests, it told rightly whether a magnet has a net moment or is an antiferromagnet in 158 of 184, missed measured ordered moments by 0.3 μB on average, and gave an order to 10 of 11 that really have none."}, "notes": ["The moments are spins alone, and a site's is that within a sphere whose radius is about 0.4 of its atom's shortest bond.", "A label such as O2 counts that element's sites, in the structure's order.", "In our tests on oxides, the gap in r²SCAN with a U missed measured ones by 0.5 eV on average, and was about as often too wide as too narrow."], "caution": "Some of these results are doubtful; see the notes after them.", "values": {"magnetic_order": "antiferromagnetic", "kind_of_order_is_decided_in_this_method": true, "net_moment_μB_per_formula_unit": 0.0, "site_moments_μB": {"Co": [2.52, -2.52], "O2": [0.04, -0.04], "O4": [0.04, -0.04]}, "list_of_orders": [{"order": "spins opposed in all of the Co–Co pairs at 4.78 Å and half at 6.72 Å", "energy_meV_per_magnetic_atom": -2.6}, {"order": "the ground state's order (spins opposed in all of the Co–Co pairs at 4.78 Å and all at 6.72 Å)", "energy_meV_per_magnetic_atom": -2.5}, {"order": "spins opposed in all of the Co–Co pairs at 4.78 Å and none at 6.72 Å", "energy_meV_per_magnetic_atom": -2.4}, {"order": "spins opposed in half of the Co–Co pairs at 4.78 Å and all at 6.72 Å", "energy_meV_per_magnetic_atom": -1.3}, {"order": "parallel spins", "energy_meV_per_magnetic_atom": 0}]}, "structure": {"cell": {"a": 8.47, "b": 10.741, "c": 8.484, "beta": 111.43}, "sites": [["Ba", "8f", 0.2264, 0.0419, 0.4736], ["Co", "4e", 0, 0.7423, 0.25], ["Si", "8f", 0.1135, 0.2823, 0.1378], ["O", "4e", 0, 0.3332, 0.25], ["O", "8f", 0.0272, 0.353, 0.9566], ["O", "8f", 0.1098, 0.1329, 0.1321], ["O", "8f", 0.2001, 0.1563, 0.7636]], "relaxed_in": "r²SCAN+U (U = 2.3 eV on Co)", "starting_structure": "a measured one from the Crystallography Open Database"}, "ground_state": {"method": "r²SCAN+U", "program": "dft", "energy_above_hull_meV_per_atom": 0}, "notes_on_the_results": {"notes": ["By their coarse meshes of k-points, the list's energies can be several meV off.", "Spins are opposed in all of the Co–Co pairs at 4.78 Å and in all at 6.72 Å. The spins form alternating (001) layers, 3.9 Å apart.", "This is the lowest state found from 11 collinear starts. The list's distances and energies, per Co, are from rougher runs with fewer k-points, on the structure relaxed from parallel spins. With the full k-points, and relaxed only where that promised a gain, this state lies 2.5 meV per Co below parallel spins. Relaxing this order promised next to no gain, so its structure is the one to which the parallel start relaxed. The order that is lowest in the list has no final run to set against this one, so the pattern of the opposed spins is in doubt. The list leaves out further states, from −1.3 up.", "The electrons with a U may settle in several states, and this is the lowest that a search found in this cell."]}}